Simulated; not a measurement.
{"formula": "K2NaH3", "space_group": "P-3m1", "property": "Bader charges", "method": {"name": "r²SCAN, with Bader's analysis of the density", "program": "our DFT code", "known_error": "In our tests on over 100 crystals, our DFT code's and VASP's mean charges of an element differed by 0.01 e in the median, and by about 0.3 e at most, in perchlorates, where our DFT code's match a calculation with all the electrons."}, "notes": ["A Bader charge is not an oxidation state: in a salt it's usually smaller, and in an alloy it also counts how the atoms share the space.", "Our own script averages the atoms' charges, and gives any maximum of the density on a bond between two like atoms of a non-metal or metalloid to those atoms.", "The remaining notes are on the crystal's structure and ground state.", "The gap in r²SCAN is typically 20 to 30% too narrow, by our tests."], "structure": {"cell": {"a": 3.788, "c": 9.41}, "sites": [["K", "2d", "1/3", "2/3", 0.3217], ["Na", "1a", 0, 0, 0], ["H", "1b", 0, 0, 0.5], ["H", "2d", "1/3", "2/3", 0.8582]], "relaxed_in": "r²SCAN", "starting_structure": "a calculated one from the Open Quantum Materials Database"}, "values": {"mean_charges_e": {"K": 0.77, "Na": 0.85, "H": -0.8}, "mean_basin_volumes_Å3": {"K": 22.9, "Na": 11.1, "H": 20.0}}, "ground_state": {"method": "r²SCAN", "program": "our DFT code", "energy_above_hull_meV_per_atom": 31, "magnetic_order": "none"}, "run_times": {"this_property": ["Our DFT code, r²SCAN single point with Bader charges (6 atoms, 400 k-points): 5 s on 4 vCPUs (Intel Xeon)."]}}